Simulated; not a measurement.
{"formula": "YF3", "space_group": "Pnma", "property": "point defect", "of": {"defect": "Ti on Y's site"}, "method": {"name": "HSE06 supercell at one k-point, with the atoms relaxed from where r²SCAN left them after a search in PBEsol, and corrected for its size", "program": "VASP 6.6.1, with our DFT code for the band gap and the permittivities, and pydefect 0.10.1 for the correction", "known_error": "Twenty donors' levels were 0.13 eV from measured ones on average, but the eight deeper than 0.1 eV were 0.3 off and the worst 1.2; those tests had no relaxation in the hybrid."}, "notes": ["Charges from +1 to −3 were calculated, in a supercell of 96 atoms whose images lie 10.3 Å apart. There, at one mean-value k-point, away from Γ, VASP relaxed 38 defect structures with PBEsol, and then, with r²SCAN, the best at each charge that the defect held. A relaxation stops, often at its first step in the second functional, once it is predicted to gain under 4 meV more in the first or 8 meV in the second, and that gain is counted. One that runs out of steps may have up to 50 meV left. The size correction (after Kumagai and Oba) uses a static permittivity of 9.2 to 14.1 by axis.", "Where Ti has a partly filled d or f shell, its levels are less sure, since its starting structures and spins are r²SCAN's, and a hybrid too can misplace such a shell.", "Each charge's spin was chosen in PBEsol, at a k-point that splits degenerate levels, so a higher one may be the true one. Places off the site weren't searched at a charge of +1, and so small an ion may lie lower at one. Only the nearest neighbours are listed, so longer bonds may be left out.", "The remaining notes are on the crystal's structure and ground state.", "The gap of a halide in r²SCAN is typically 25 to 35% too narrow, by our tests."], "caution": "Some of these results are doubtful; see the notes after them.", "values": {"host_band_gap_eV": 10.25, "stable_charges": [1, 0, -1, -3], "further_charges_may_be_stable": true, "transition_levels": [{"charges": "+1/0", "above_valence_band_eV": 4.18, "below_conduction_band_eV": 6.07}, {"charges": "0/-1", "above_valence_band_eV": 6.87, "below_conduction_band_eV": 3.38}, {"charges": "-1/-3", "above_valence_band_eV": 9.92, "below_conduction_band_eV": 0.32}], "capture_of_a_carrier": {"charge_before": 1, "captures": "electron", "zero_phonon_line_eV": 6.07, "relaxation_energy_eV": 1.92, "mean_phonon_energy_meV": 58, "huang_rhys_factor": 33.0, "classical_barrier_to_nonradiative_capture_eV": 2.24, "emission_peak_if_radiative_eV": 4.14, "emission_width_at_300_K_eV": 0.88}}, "structure": {"cell": {"a": 6.378, "b": 6.862, "c": 4.375}, "sites": [["Y", "4c", 0.1311, 0.25, 0.0621], ["F", "4c", 0.4775, 0.25, 0.912], ["F", "8d", 0.1653, 0.5632, 0.8798]], "relaxed_in": "r²SCAN", "starting_structure": "a measured one from the Crystallography Open Database"}, "ground_state": {"method": "r²SCAN", "program": "our DFT code", "energy_above_hull_meV_per_atom": 0, "magnetic_order": "none"}, "notes_on_the_results": {"notes": ["VASP then relaxed the perfect cell and five of the defect's structures in HSE06, on the same lattice. The perfect cell's atoms moved by up to 0.02 Å, which gained 0.03 eV, and the defect's structures were given the same moves beforehand. The valence-band top is the perfect cell's highest level, moved by r²SCAN's step from its k-point to the true top. The gap of 10.25 eV is HSE06's by our DFT code on r²SCAN's structure, less the 0.01 eV by which relaxing narrowed it at the cell's k-point.", "With r²SCAN, VASP also ran the states that are stable or nearly so in a larger supercell, of 192 atoms whose images lie 13.7 Å apart, but not every run there finished and came to rest. So they all keep the first cell's energies.", "As the Fermi level rises through the gap, the defect's charge goes from +1 to 0, then −1, then −3. (+1/0) lies 4.18 eV above the valence-band top and 6.07 eV below the conduction-band bottom. (0/−1) lies 6.87 eV above the valence-band top and 3.38 eV below the conduction-band bottom. (−1/−3) lies 9.92 eV above the valence-band top and 0.32 eV below the conduction-band bottom. It takes more than one electron at once, but there the charge −2 lies 0.09 eV higher, so near that a negative U isn't shown.", "Counting from the valence-band top, the study from r²SCAN's energies, in HSE06's gap of 10.26 eV on r²SCAN's structure, has (+1/0) at 4.64 eV; (0/−1) at 7.07 eV; (−1/−2) at 9.79 eV; (−2/−3) at 9.81 eV.", "At a charge of +1, it has 8 F at 1.88 to 2.25 Å, where Y had 9 F at 2.28 to 2.52 Å. At a charge of 0, with one unpaired electron and 98% of the atoms' spin on one Ti, it has 8 F at 2.05 to 2.22 Å, where Y had 9 F at 2.28 to 2.52 Å. At a charge of −1, with two unpaired electrons and 98% of the atoms' spin on one Ti, it has 8 F at 2.16 to 2.57 Å, where Y had 9 F at 2.28 to 2.52 Å. At a charge of −3, with two unpaired electrons and 91% of the atoms' spin on one Ti, it has 5 F at 2.08 to 2.46 Å, where Y had 9 F at 2.28 to 2.52 Å, and lies 0.9 Å off the site, and 2 F atoms have moved 0.6 to 0.7 Å off their sites.", "The defect's own relaxation in HSE06 gained 0.02 eV at +1, 0.01 eV at 0, 0.01 eV at −1, 0.06 eV at −2 and 0.03 eV at −3.", "At a charge of +1 the defect can capture an electron from the conduction-band bottom, which frees 6.07 eV. The atoms then move, by 3.2 amu^½ Å in mass-weighted distance, and give 1.92 eV to phonons, so the emission peaks at 4.14 eV. Of that relaxation, 0.57 eV is the correction for the cell's size, mostly for the ions' polarisation beyond it. The motion and its forces are only those within the cell. By the forces that set off that motion, the phonons' mean energy is 58 meV, and so the Huang–Rhys factor is 33. That makes the band 0.79 eV wide at half its height in the cold, and 0.88 eV at 300 K. The two states' parabolas cross 2.2 eV up, which is the classical barrier to capture without light. Any error in HSE06's gap passes into these energies. Stiff modes rule the phonons' mean energy, so the Huang–Rhys factor is a lower bound. In our one test, HSE06 put the emission of C in GaN 0.6 eV too low.", "In the study in r²SCAN, the last electron at a charge of −3 is bound hardly more deeply, if at all, than one that traps itself in the perfect crystal, which gains 1.32 eV with its self-interaction avoided. So it may belong or pass to the host, and that charge may not be stable. HSE06 often makes so wide a gap too narrow, by a few tenths of an eV or, in the widest, by over 2 eV, so levels may lie further from one edge or both than is given, and one just inside the true gap may be missed."]}, "run_times": {"this_property": ["Our DFT code, r²SCAN single point (16 atoms, 48 k-points): 14 s on 4 vCPUs (Intel Xeon).", "Our DFT code, HSE06 single point with band energies (16 atoms, 45 k-points, bands at 8 k-points): 62 s on 16 vCPUs (AMD EPYC).", "Our DFT code, r²SCAN single point with band energies (16 atoms, 108 k-points, bands at 4 k-points): 7 s on 4 vCPUs (AMD EPYC).", "Our DFT code, r²SCAN DFPT Γ-point phonons, permittivity and Born charges with their ground state (16 atoms, 48 k-points, further k-points of its own for the field's response): 24 s on 16 vCPUs (AMD EPYC).", "pydefect, finite-size charge corrections, 46 runs: 2 to 5 s each on 4 vCPUs, summing to 1.8 min.", "Its runs, timed or not, include those on the perfect crystal, and the semilocal search for the defect's structures."]}}